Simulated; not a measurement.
{"formula": "CdZnSe2", "space_group": "R3m", "property": "Seebeck coefficient against doping and temperature", "of": {"carriers": "electrons"}, "method": {"name": "Boltzmann equation at a constant relaxation time, on r²SCAN's bands with spin–orbit coupling and without rVV10", "program": "The DFT code and BoltzTraP2 26.3.1"}, "notes": ["BoltzTraP2 interpolated the bands from 157 k-points that symmetry leaves distinct, and misses further points near the edges by about 1 meV.", "Each mass is that of one parabolic band with as many electrons and the same conductivity or Seebeck coefficient.", "The values without an axis are for grains of all orientations side by side.", "While one sign of carrier conducts, the coefficient depends on how the relaxation time changes with energy, and not on its length. The second set of values has scattering in proportion to the density of states, which in doped crystals missed measurements by more, nearly always falling short, and sometimes had the wrong sign.", "The highest power factor is sought among the dopings of 10¹⁷ to 10²¹ per cm³ that give the coefficient the carriers' own sign, and leave the Fermi level within 0.5 eV of the gap.", "Doping only moves the Fermi level in the static crystal's bands, which is crude at 10²¹ per cm³. Phonon drag and polarons are left out, and whether the crystal can be so doped or so heated isn't calculated.", "The remaining notes are on the crystal's structure and ground state.", "The gap in r²SCAN+rVV10 is typically 20 to 30% too narrow, by our tests."], "caution": "Some of these results are doubtful; see the notes after them.", "values": {"net_doping_per_cm3": [1e+18, 1e+19, 1e+20, 1e+21], "seebeck_coefficient_microvolt_per_K": {"300 K": [-218, -74, null, null], "600 K": [-308, -135, -43, null], "900 K": [-365, -182, -64, null]}, "seebeck_coefficient_with_scattering_by_density_of_states_microvolt_per_K": {"300 K": [-168, -40, null, null], "600 K": [-251, -85, -9, null], "900 K": [-302, -122, -16, null]}, "seebeck_coefficient_by_axis_microvolt_per_K": {"a": {"300 K": [-218, -74, null, null], "600 K": [-308, -135, -43, null], "900 K": [-365, -182, -64, null]}, "c": {"300 K": [-218, -74, null, null], "600 K": [-308, -135, -42, null], "900 K": [-365, -182, -63, null]}}, "conductivity_over_relaxation_time_1e18_per_ohm_m_s": {"300 K": [0.23, 2.1, null, null], "600 K": [0.21, 2.0, 13, null], "900 K": [0.2, 1.8, 13, null]}, "conductivity_over_relaxation_time_by_axis_1e18_per_ohm_m_s": {"a": {"300 K": [0.24, 2.1, null, null], "600 K": [0.22, 2.0, 14, null], "900 K": [0.2, 1.9, 13, null]}, "c": {"300 K": [0.23, 2.0, null, null], "600 K": [0.21, 1.9, 13, null], "900 K": [0.19, 1.8, 13, null]}}, "undoped_seebeck_coefficient_microvolt_per_K": {"600 K": -701, "900 K": -471}, "undoped_seebeck_coefficient_with_scattering_by_density_of_states_microvolt_per_K": {"600 K": -938, "900 K": -624}, "undoped_seebeck_coefficient_by_axis_microvolt_per_K": {"a": {"600 K": -634, "900 K": -428}, "c": {"600 K": -858, "900 K": -570}}, "undoped_conductivity_over_relaxation_time_1e18_per_ohm_m_s": {"600 K": 6.4e-05, "900 K": 0.0047}, "undoped_conductivity_over_relaxation_time_by_axis_1e18_per_ohm_m_s": {"a": {"600 K": 6.8e-05, "900 K": 0.0049}, "c": {"600 K": 5.8e-05, "900 K": 0.0043}}, "undoped_carriers_of_each_sign_per_cm3": {"600 K": 260000000000000.0, "900 K": 2.1e+16}, "fermi_level_above_the_conduction_band_bottom_eV": {"300 K": [0.01, 0.14, null, null], "600 K": [-0.05, 0.11, 0.49, null], "900 K": [-0.13, 0.08, 0.48, null]}, "conductivity_mass_in_electron_masses": {"300 K": [0.12, 0.14, null, null], "600 K": [0.13, 0.14, 0.21, null], "900 K": [0.14, 0.15, 0.21, null]}, "seebeck_mass_in_electron_masses": {"300 K": [0.11, 0.12, null, null], "600 K": [0.12, 0.12, 0.15, null], "900 K": [0.12, 0.13, 0.16, null]}, "highest_power_factor_over_relaxation_time_1e10_W_per_m_K2_s": {"300 K": 1.3, "600 K": 3.6, "900 K": 6.5}, "doping_at_that_power_factor_per_cm3": {"300 K": 3e+18, "600 K": 1e+19, "900 K": 2e+19}, "seebeck_coefficient_at_that_power_factor_microvolt_per_K": {"300 K": -131, "600 K": -135, "900 K": -134}, "gap_of_these_bands_eV": 1.11}, "structure": {"cell": {"a": 4.135, "c": 20.51}, "sites": [["Cd", "3a", 0, 0, 0], ["Zn", "3a", 0, 0, 0.4974], ["Se", "3a", 0, 0, 0.1282], ["Se", "3a", 0, 0, 0.6161]], "relaxed_in": "r²SCAN+rVV10", "starting_structure": "a calculated one from the Materials Project"}, "ground_state": {"method": "r²SCAN+rVV10", "program": "dft", "energy_above_hull_meV_per_atom": 27, "magnetic_order": "none"}, "notes_on_the_results": {"notes": ["The bands have a gap of 1.11 eV, against a gap of 1.23 eV without spin–orbit coupling.", "Within 0.3 eV of their bottom, the conduction bands have minima at Γ (one valley).", "The undoped values hang on the gap, and the coefficient above all on the assumption that electrons and holes have the same relaxation time. At 600 and 900 K they hold only for a perfect crystal, since a real one's defects can outnumber so few carriers. At 600 K the coefficient can be tens of μV/K off, since the sums count no state over 18 kT from the Fermi level. At 300 K the gap is too wide for the sums to give them.", "A null Seebeck coefficient at one doping is where the Fermi level would lie over 0.5 eV beyond the gap, which wasn't calculated.", "The remaining notes are on the crystal's structure and ground state.", "Another structure of this formula, one built by analogy in space group I-42d, lies 23 meV per atom below the crystal."], "on_the_method": {"known_error": "In our only tests with gaps over 1 eV in r²SCAN, on three oxides and TiCoSb, whose gaps reach 2.2 eV, it fell short of all 14 measured coefficients, typically by a third."}}, "run_times": {"this_property": ["r²SCAN single point, 2 runs (4 atoms): 5 s (108 k-points) and 7 s (392 k-points) on 4 vCPUs (AMD EPYC).", "r²SCAN single point with band energies, 2 runs (4 atoms, 108 k-points): 4 s (bands at 3 k-points) and 7 s (bands at 68 k-points) on 4 vCPUs (AMD EPYC).", "r²SCAN+SOC single point with band energies, 4 runs (4 atoms, 108 k-points): from 13 s (bands at 18 k-points) to 25 s (bands at 74 k-points) on 4 vCPUs (AMD EPYC), summing to 77 s.", "BoltzTraP2, band interpolation and Boltzmann transport (4 atoms, 10 bands, 157 irreducible k-points): 22 s on 4 vCPUs (AMD EPYC).", "BoltzTraP2, band interpolation and search for valleys (4 atoms, 10 bands, 157 irreducible k-points): 23 s on 4 vCPUs (AMD EPYC).", "Together these used 9.7 vCPU-minutes."]}}